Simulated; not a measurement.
{"formula": "NiAs2", "space_group": "Pnnm", "property": "surface energy and work function", "of": {"face": "(0 1 0)", "termination": "As, with Ni at 0.75 Å beneath it as cut"}, "method": {"name": "r²SCAN on a slab", "program": "dft", "known_error": "In our r²SCAN tests, work functions were 0.2 eV too low on average and up to 0.7 (37 faces of 16 crystals), and five elements' mean surface energies within 21% of measurement; compounds' are untested."}, "notes": ["The slab has no spin, so any moment that Ni would take up at the face is left out.", "The surface stress is rough: in our test on one face of a metal, it went from 0.8 to 1.9 N/m with the mesh and the thickness.", "The cut breaks 11.8 Ni–As (2.35 Å) bonds per nm², for the two new faces together.", "The slab is bare and stoichiometric. A learned potential (PET-OMat) chose its cut and starting positions, from which r²SCAN relaxed it. A reconstruction may have been missed, and no other thickness was tried."], "values": {"surface_energy_J_per_m2": 1.1, "work_function_eV": 4.99, "tensile_surface_stress_averaged_over_directions_N_per_m": 0.7, "outer_atoms_move_out_from_slab_middle_A": {"As": 0.0}}, "structure": {"cell": {"a": 4.756, "b": 5.771, "c": 3.554}, "sites": [["Ni", "2a", 0, 0, 0], ["As", "4g", 0.2045, 0.3703, 0]], "relaxed_in": "r²SCAN", "starting_structure": "a measured one from the Crystallography Open Database", "slab": {"atoms": 18, "thickness_A": 17.3, "surface_cell": {"a": 3.55, "b": 4.76, "gamma": 90.0}}}, "ground_state": {"method": "r²SCAN", "program": "dft", "energy_above_hull_meV_per_atom": 0, "magnetic_order": "none"}, "run_times": {"this_property": ["The learned potential PET-OMat, first guess at the structure, which DFT may not use (6 atoms): 12 s on 4 vCPUs (AMD EPYC).", "The learned potential PET-OMat, screening and relaxations of candidate slabs, 3 runs (at most 112 atoms): from 32 s (1 face) to 4.2 min (13 faces) on 16 vCPUs (AMD EPYC), summing to 5.5 min.", "r²SCAN relaxation in a fixed cell, 3 runs (cell with vacuum): from 32 s (18 atoms, 88 k-points, 5 steps) to 75 s (36 atoms, 42 k-points, 5 steps) on 16 vCPUs (AMD EPYC), summing to 2.5 min.", "r²SCAN single point, 6 runs: from 10 s (6 atoms, 2,304 k-points) to 68 s (36 atoms, 80 k-points, cell with vacuum) on 16 vCPUs (AMD EPYC), summing to 3.3 min.", "Together these used 3.0 vCPU-hours.", "These runs were for 3 cuts of its faces together."]}}